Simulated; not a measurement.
{"formula": "BaFe2Se3", "space_group": "Pmc2_1", "property": "sound speeds, the Debye temperature, and rough estimates of the thermal conductivity", "method": {"name": "Christoffel's equation for sound, starting from the crystal as relaxed in PBE", "program": "dft", "run_in": "PBE", "by_quantity": ["Debye temperature, longitudinal speed of sound, transverse speed of sound: PBE, from the elastic constants"], "in_general": "The elastic constants, from strained cells in the ground state's own method, give the speeds and the Debye temperature. Cahill's model gives the conductivity of a glass, and Slack's formula a rough one for the crystal, with no scattering calculated and the anharmonicity guessed from Poisson's ratio. In our test on 51 measured crystals, with r²SCAN's elastic constants, Slack's was typically off by a factor of 2.6, either way. The ground state's own program gives the stresses. Our own scripts fit the elastic constants to them, and apply the published formulas."}, "structure": {"cell": {"a": 5.348, "b": 9.193, "c": 12.285}, "sites": [["Ba", "2a", 0, 0.2209, 0], ["Ba", "2b", 0.5, 0.269, 0.3648], ["Fe", "4c", 0.2603, 0.1127, 0.6792], ["Fe", "4c", 0.261, 0.4003, 0.7019], ["Se", "2a", 0, 0.06, 0.273], ["Se", "2a", 0, 0.2741, 0.5737], ["Se", "2a", 0, 0.4859, 0.3358], ["Se", "2b", 0.5, 0.0046, 0.0386], ["Se", "2b", 0.5, 0.2368, 0.8246], ["Se", "2b", 0.5, 0.4213, 0.1016]], "relaxed_in": "PBE", "starting_structure": "a measured one from the Crystallography Open Database"}, "values": {"longitudinal_sound_speed_of_a_polycrystal_in_km/s": 3.07, "shear_sound_speed_of_a_polycrystal_in_km/s": 1.67, "Debye_mean_of_the_sound_speeds_in_km/s": 1.84, "highest_sound_speed_in_any_direction_in_km/s": 3.77, "lowest_sound_speed_in_any_direction_in_km/s": 1.41, "acoustic_impedance_of_a_polycrystal_in_MRayl": 16.4, "Debye_temperature_from_the_elastic_constants_in_K": 187, "least_lattice_thermal_conductivity_at_300_K_by_Cahill's_model_in_W/(m_K)": 0.4, "lattice_thermal_conductivity_at_300_K_by_Slack's_formula_in_W/(m_K)": 0.7}, "notes_on_the_results": {"notes": ["Sound, from the elastic constants by the DFT code's PBE: in a polycrystal 3.07 km/s lengthwise and 1.67 in shear, from a bulk modulus of 30.5 GPa, a shear modulus of 14.9 GPa and a density of 5.34 g/cm³. Its acoustic impedance is 16.4 MRayl.", "The three waves' speeds in km/s are 3.77, 1.95 and 1.56 along a; 3.10, 1.95 and 1.68 along b; 2.43, 1.68 and 1.56 along c. Over all directions they range from 1.41 to 3.77.", "Debye temperature: 187 K, from a mean speed of 1.84 km/s, which is over the single crystal's directions and weights the slowest waves most.", "Cahill's model gives 0.40 W/(m K) at 300 K for the conductivity that its lattice would have as a glass, which is roughly the least that it could have.", "Slack's formula gives 0.66 W/(m K) at 300 K, for 24 atoms in the primitive cell and a Grüneisen parameter of 1.71, which is only guessed from Poisson's ratio, 0.29. No scattering of phonons was calculated."]}, "run_times": {"this_calculation": ["PBE relaxation in a fixed cell for the elastic constants, 7 runs (48 atoms, 48 k-points, spin-polarised): from 1.7 min (4 steps) to 6.1 min (7 steps) on 16 vCPUs, summing to 29 min.", "PBE single point for the elastic constants (48 atoms, 48 k-points, spin-polarised): 68 s on 16 vCPUs (Intel Xeon).", "Together these used 8.0 vCPU-hours."]}}